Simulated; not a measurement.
{"formula": "C6H6N4O3Pb", "space_group": "P-1", "property": "point defect", "of": {"defect": "C vacancy", "site": ["C", "2i", 0.1636, 0.9075, 0.6363]}, "method": {"name": "r²SCAN+rVV10 supercell at one k-point, searched from several starting structures in PBEsol, corrected for its size, and set against HSE06's band edges", "program": "VASP 6.6.1, with our DFT code for the band edges and the permittivity, and pydefect 0.10.1 for the correction"}, "notes": ["Only the nearest neighbours are listed, so longer bonds may be left out. In such a compound of Pb, HSE06's gap may be too wide as well as too narrow, and the levels' depths err with it. The edges' error also passes into the formation energies of charged states, and of those with a shallow or localised carrier.", "The remaining notes are on the crystal's structure and ground state.", "r²SCAN makes azides too stable beside N₂. So an azide can seem stable though the real one would release energy by giving off N₂.", "The gap in r²SCAN+rVV10 is typically 20 to 30% too narrow, by our tests."], "caution": "Some of these results are doubtful; see the notes after them.", "structure": {"cell": {"a": 6.864, "b": 7.92, "c": 8.559, "alpha": 87.19, "beta": 70.17, "gamma": 69.75}, "sites": [["Pb", "2i", 0.0627, 0.4114, 0.2236], ["C", "2i", 0.1636, 0.9075, 0.6363], ["C", "2i", 0.1626, 0.2216, 0.6051], ["C", "2i", 0.2291, 0.0339, 0.5339], ["C", "2i", 0.3257, 0.6893, 0.4183], ["C", "2i", 0.3478, 0.9822, 0.3655], ["C", "2i", 0.3972, 0.807, 0.3069], ["O", "2i", 0.0701, 0.2532, 0.7622], ["O", "2i", 0.1926, 0.343, 0.51], ["O", "2i", 0.2069, 0.1053, 0.017], ["N", "2i", 0.2088, 0.7389, 0.58], ["N", "2i", 0.21, 0.5351, 0.9174], ["N", "2i", 0.3157, 0.6284, 0.9093], ["N", "2i", 0.4226, 0.7165, 0.9025], ["H", "2i", 0.0662, 0.9442, 0.7672], ["H", "2i", 0.1612, 0.1453, 0.9207], ["H", "2i", 0.2842, 0.9754, -0.0049], ["H", "2i", 0.3615, 0.5504, 0.379], ["H", "2i", 0.4036, 0.0774, 0.283], ["H", "2i", 0.4917, 0.7609, 0.1775]], "relaxed_in": "r²SCAN+rVV10", "starting_structure": "a measured one from the Crystallography Open Database"}, "values": {"host_band_gap_eV": 3.6, "stable_charges": [0], "transition_levels": [], "formation_energy_with_fermi_level_at_valence_band_top_eV": {"0": -0.25, "-2": 7.83}, "formation_energy_with_fermi_level_in_mid_gap_eV": -0.25, "growth_for_these_energies": {"chemical_potentials_from_elements_at_0_K_eV": {"C": 0.0}, "in_equilibrium_with": ["the phases into which the crystal would decompose, in its place", "elemental C", "solid C₃H₆N₆"]}}, "ground_state": {"method": "r²SCAN+rVV10", "program": "our DFT code", "energy_above_hull_meV_per_atom": 235, "magnetic_order": "none"}, "notes_on_the_results": {"notes": ["Its formation energy is below zero at every Fermi level, so either the crystal takes up this defect in bulk, or a competing phase that would limit it isn't listed.", "Charges from +2 to −2 were calculated, in a supercell of 120 atoms whose images lie 10.6 Å apart. There, at one mean-value k-point, away from Γ, VASP relaxed ten defect structures with PBEsol, and then, with r²SCAN+rVV10, the best at each charge that the defect held. A relaxation stops, often at its first step in the second functional, once it is predicted to gain under 4 meV more in the first or 8 meV in the second, and that gain is counted. One that runs out of steps may have up to 50 meV left. The size correction (after Kumagai and Oba) uses a static permittivity of 6.1 to 11.1 by axis. Of three sites it is on the one that is lowest at a charge of 0, by 0.92 and 3.55 eV in PBEsol. Its other charges were started only there, and on another site its levels may differ. Of the six sites that C has, only three were calculated.", "Aligned by the mean electrostatic potential, HSE06's valence-band top lies 0.43 eV below r²SCAN+rVV10's, and its conduction-band bottom 0.44 eV above r²SCAN+rVV10's, whose gap is 2.73 eV with the supercell's settings. These values leave out spin–orbit coupling, which hardly changes the ground state's gap. Unless it is said below, a deep level stays put while those edges move, so its depth changes by that edge's shift.", "The defect is neutral at every Fermi level, with no level in the gap. No negative state was found to be stable in the gap (though the crossing (0/−2) lies only 0.45 eV inside the conduction band).", "At a charge of 0, one H atom nearby moves 1.4 Å towards the site, and then has 1 C at 1.08 Å, and 3 atoms have between them formed 1 H–N bond of 1.02 Å and 1 C–N bond of 1.38 Å.", "By these energies the crystal can't form from H₂, N₂ and O₂ at 1000 K and 1 bar (−0.71 eV for H, −1.03 eV for N and −1.10 eV for O), so, of the growths that its competing phases allow, the one that needs the least of those gases is taken, whether or not it is the best. These energies put the crystal 235 meV per atom above its competing phases of other formulas, so it is taken as level with them, which narrows the chemical potentials' range or fixes them.", "With the Fermi level at the valence-band top, the formation energy is 4.65 eV at a charge of −1. By these runs that charge is never stable, and in a larger cell the defect may not keep it.", "No growth is in equilibrium with so unstable a crystal. Its own atoms' chemical potentials are on average 0.24 eV higher than those that are used, and one element's may be many times that, which would shift the formation energies, but not the levels."], "on_the_method": {"known_error": "This sort of defect wasn't checked systematically, but donors' levels deeper than 0.1 eV were 0.4 eV from measured ones on average, and anion vacancies' 0.6 eV; formation energies were 0.5 eV off for Schottky and Frenkel pairs, nearly all in halides, and a like calculation of neutral oxygen vacancies was 0.8 eV off."}}, "run_times": {"this_property": ["Our DFT code, r²SCAN single point, 2 runs (40 atoms): 8 s (36 k-points) and 19 s (120 k-points) on 16 vCPUs (AMD EPYC).", "Our DFT code, r²SCAN single point with band energies, 4 runs (40 atoms): from 12 s (36 k-points, bands at 30 k-points) to 23 s (60 k-points, bands at 4 k-points) on 16 vCPUs (AMD EPYC), summing to 77 s.", "Our DFT code, HSE06 single point with band energies (40 atoms, 36 k-points, bands at 3 k-points): 2.5 min on 32 vCPUs (Intel Xeon).", "Our DFT code, r²SCAN DFPT Γ-point phonons, permittivity and Born charges with their ground state (40 atoms, 48 k-points, further k-points of its own for the field's response): 4.3 min on 16 vCPUs (Intel Xeon).", "pydefect, finite-size charge corrections, 9 runs: 2 to 5 s each on 4 vCPUs, summing to 26 s.", "Its runs, timed or not, include those on the perfect crystal, and any on an element, but not those behind its hull of competing phases."]}}